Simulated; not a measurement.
{"formula": "InBr3", "space_group": "C2/m", "property": "orbital make-up of the electronic states", "method": {"name": "r²SCAN+rVV10, with Löwdin's projections of the states", "program": "our DFT code", "known_error": "In our tests on 61 crystals, our DFT code and VASP agreed within 0.05 eV on a centre and 1 point on a share nine times in ten, but another choice of orbitals often changes a share by 10 to 60% of itself, and typically moves a centre by 0.1 eV, or by 0.3 for an early metal's d and 0.7 for a metal's p."}, "notes": ["Our DFT code projects the states on free atoms' orbitals, made orthogonal by Löwdin's method, and our own script averages over energy, so counts and shares are approximate.", "A shell's centre is the mean energy of the middle 80% of its filled states, over all its element's atoms, and its marks are the means around their 10% and 90% points. Its count includes its share of the bonds, so a formally empty shell has one too.", "Energies are from the valence-band top, and states are counted down to −17 eV. A shell may have gaps between its marks, so its centre is a mean and needn't be a level. Weight in a distant band can pull a mark far out, and the centre too.", "The shares of the highest filled and the lowest empty state are means over any states that are degenerate with them. Those within 0.3 eV can differ, since a flatter band nearby can outweigh that state.", "The rest of the states lies in shells that aren't named, such as most elements' outer s, or in no orbital, as between the atoms.", "These states are calculated without spin–orbit coupling, which would split Br 4p and In 5p.", "The remaining notes are on the crystal's structure and ground state.", "The gap of a halide in r²SCAN+rVV10 is typically 25 to 35% too narrow, by our tests."], "structure": {"cell": {"a": 6.729, "b": 11.648, "c": 6.683, "beta": 109.16}, "sites": [["In", "4g", 0, 0.1665, 0], ["Br", "4i", 0.2321, 0, 0.2477], ["Br", "8j", 0.2474, 0.173, 0.7556]], "relaxed_in": "r²SCAN+rVV10", "starting_structure": "a measured one from the Crystallography Open Database"}, "values": {"filled_shells": {"In 5s": {"electrons_per_atom": 0.9, "centre_eV": -5.43, "lower_mark_eV": -12.7, "upper_mark_eV": -4.3}, "In 5p": {"electrons_per_atom": 1.5, "centre_eV": null, "lower_mark_eV": null, "upper_mark_eV": -1.7}, "Br 4p": {"electrons_per_atom": 5.3, "centre_eV": -1.37, "lower_mark_eV": -3.6, "upper_mark_eV": -0.3}}, "shares_within_0.3_eV_of_the_valence_band_top_percent": {"Br 4p": 99, "the rest": 1}, "shares_within_0.3_eV_of_the_conduction_band_bottom_percent": {"In 5s": 51, "Br 4p": 42, "In 5p": 1, "the rest": 7}, "shares_of_the_highest_filled_state_percent": {"Br 4p": 99}, "shares_of_the_lowest_empty_state_percent": {"In 5s": 54, "Br 4p": 36, "the rest": 10}}, "ground_state": {"method": "r²SCAN+rVV10", "program": "our DFT code", "energy_above_hull_meV_per_atom": 0, "magnetic_order": "none"}, "notes_on_the_results": {"notes": ["Part of In 5p lies far down, among the s bands, which pull its lower mark down to −14.2 eV, and can pull its centre too, which comes out at −6.13 eV, so neither is given as a value."]}, "run_times": {"this_property": ["Our DFT code, r²SCAN+rVV10 single point with density of states (8 atoms, 100 k-points, 900-point k-mesh for the density of states): 19 s on 16 vCPUs (AMD EPYC)."]}}